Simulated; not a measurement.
{"formula": "GaSiSe", "space_group": "R-3m", "property": "one free layer's structure and bands, and the energy to peel it off the crystal", "method": {"name": "r²SCAN+rVV10, with HSE06 for the gap that is marked so", "program": "dft", "known_error": "In our tests its exfoliation energies lay within the wide scatter of measurements for three crystals and 35% under the one measurement for a fourth, the gaps of 11 monolayers were on average a fifth narrower than tunnelling spectra give on a substrate (which itself narrows them), and the ionisation energies of three dichalcogenides were within 0.15 eV of the usual values on a substrate, so that with the narrow gaps their affinities came out 0.4 to 0.6 eV too large, while wide-gap BN's ionisation energy was 1.5 eV too small. Those tests were all without HSE06."}, "notes": ["Here k is in the reciprocal vectors of the layer's cell.", "The layer's values leave out spin–orbit coupling.", "The shortest contact between the crystal's layers is Se–Se.", "The layer was relaxed with about 14 Å of vacuum between its images, keeping its symmetry, and wasn't tested for distortions or unstable vibrations. Its cell is converged to about 0.3% by its stress, with any steps made between relaxations in fixed cells.", "The space group and the ground state are the bulk crystal's, as are the sizes of the errors in the later notes, though their warnings about the method hold for the layer too.", "The remaining notes are on the crystal's structure and ground state.", "The gap in r²SCAN+rVV10 is typically 20 to 30% too narrow, by our tests."], "caution": "Some of these results are doubtful; see the notes after them.", "structure": {"free_layer": {"layer_group_in_its_standard_setting": "p-3m1", "cell": {"a": 3.801, "b": 3.801, "gamma": 120.0}, "columns": ["element", "x", "y", "height_Å"], "atoms": [["Ga", 0.3333, 0.6667, -2.786], ["Ga", 0.6667, 0.3333, 2.786], ["Si", 0.3333, 0.6667, -0.395], ["Si", 0.6667, 0.3333, 0.395], ["Se", 0.0, 0.0, -3.914], ["Se", 0.0, 0.0, 3.914]], "relaxed_in": "r²SCAN+rVV10"}, "bulk_crystal": {"cell": {"a": 3.801, "c": 33.32}, "sites": [["Ga", "6c", 0, 0, 0.2503], ["Si", "6c", 0, 0, 0.1785], ["Se", "6c", 0, 0, 0.3825]], "relaxed_in": "r²SCAN+rVV10", "starting_structure": "a calculated one, made by putting other elements into a structure from the Materials Project or the Crystallography Open Database and relaxing it with the learned potential PET-OMat"}}, "values": {"exfoliation_energy_meV_per_Å2": 16.1, "exfoliation_energy_meV_per_atom": 34, "layer_band_gap_eV": 1.96, "layer_gap_is_direct": null, "layer_least_direct_gap_eV": 1.98, "layer_least_direct_gap_at": "Γ", "layer_band_gap_hse06_eV": 2.37, "layer_ionisation_energy_eV": 5.73, "layer_electron_affinity_eV": 3.77, "layer_magnetic_order": "none", "layer_thickness_between_outermost_nuclei_Å": 7.83, "layer_strain_when_freed_percent": 0.0, "layer_spacing_in_the_crystal_Å": 11.11, "shortest_contact_between_layers_Å": 3.94}, "ground_state": {"method": "r²SCAN+rVV10", "program": "dft", "energy_above_hull_meV_per_atom": 4, "magnetic_order": "none"}, "notes_on_the_results": {"notes": ["The layer's gap comes out indirect, with its valence top at a point near k = (0.07, 0.05) and its conduction bottom at Γ, but by under 0.1 eV, too little for the method to settle.", "In HSE06, by the DFT code, at the same positions and without spin–orbit coupling, the layer's gap is 2.37 eV, direct or nearly so. The crystal's gap in HSE06 is 1.56 eV."]}, "run_times": {"this_property": ["r²SCAN+rVV10 single point, 5 runs (6 atoms): from 5 s to 10 s (both of those: 108 k-points) on 4 vCPUs (AMD EPYC), summing to 38 s.", "r²SCAN+rVV10 relaxation in a fixed cell, 2 runs (6 atoms, 36 k-points, cell with vacuum): 9 s (2 steps) and 11 s (4 steps) on 4 vCPUs (AMD EPYC).", "r²SCAN+rVV10 single point with band energies, 3 runs (6 atoms, 36 k-points, cell with vacuum): from 8 s (bands at 19 k-points) to 13 s (bands at 42 k-points) on 4 vCPUs (AMD EPYC), summing to 31 s.", "HSE06 single point with band energies, 2 runs (6 atoms): 13 s (98 k-points, bands at 1 k-point) and 15 s (36 k-points, bands at 3 k-points, cell with vacuum) on 16 vCPUs.", "Together these used 13 vCPU-minutes."]}}